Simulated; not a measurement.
{"formula": "TlIn5Cl6", "space_group": "C2/m", "property": "relaxed structure and formation energy", "method": {"name": "r²SCAN+rVV10", "program": "our DFT code"}, "notes": ["A learned potential took the relaxation's first steps, and DFT finished it. No distortion of lower symmetry was looked for, except any that an order of spins or orbitals brings, so the crystal may be unstable against one.", "The values with spin–orbit coupling rest on a further run, with no atom moved. All the others leave it out. In our tests on six compounds, our DFT code and VASP differed by 0.01 eV per atom on average in the coupling's effect on the formation energy.", "The hull is built from a list of measured and predicted phases of these elements, in the same method. Most of those were relaxed by a learned potential and then loosely by DFT, which in a few left the potential's cell as it was.", "Without spin–orbit coupling, which lowers free atoms of Tl, Pb, Bi and Po, the cohesive energy is too high.", "A label such as In1 counts that element's sites, in the structure's order.", "The formation energy is relative to hcp Tl, fcc In and Cl₂ molecules.", "Our list of phases has no other structure of this formula, so none was compared.", "Without spin–orbit coupling, the gap in r²SCAN+rVV10 of a halide of Tl or Pb is typically about 10% too narrow."], "caution": "Some of these results are doubtful; see the notes after them.", "values": {"formation_energy_eV_per_atom": -0.97, "energy_above_hull_meV_per_atom": 81, "cohesive_energy_eV_per_atom": 2.93, "band_gap_eV": 1.37, "gap_is_direct": false, "least_direct_gap_eV": 1.53, "density_g_per_cm3": 4.56, "volume_Å3_per_atom": 30.05, "magnetic_order": "none", "formation_energy_with_spin_orbit_eV_per_atom": -0.95, "band_gap_with_spin_orbit_eV": 1.33, "least_direct_gap_with_spin_orbit_eV": 1.42, "dimensions_of_bonding": 3, "is_polar": false, "nearest_neighbours_Å": {"In–Cl": 2.89, "Tl–Cl": 3.06}, "neighbours": {"Tl": "6 Cl (2 at 3.06 and 4 at 3.57 Å, the nearest two 180° apart) and 2 In at 3.59 Å", "In1": "6 Cl (4 at 3.04 and 2 at 3.24 Å) [InCl₆ octahedron, angles 80 to 100°]", "In2": "6 Cl (2 at 2.89, 2 at 3.15 and 2 at 3.22 Å) and 1 Tl at 3.59 Å", "In3": "4 Cl (2 at 2.94 and 2 at 3.07 Å) and 1 In at 3.44 Å [InCl₄, all to one side, with angles of 82, 88, 95 and 165°; 2 more Cl at 3.64 Å]", "Cl1": "3 In (2 at 2.89 and 1 at 3.24 Å) and 1 Tl at 3.06 Å", "Cl2": "5 In at 2.94 to 3.22 Å and 1 Tl at 3.57 Å"}, "lowest_mixture_of_other_formulas": [{"formula": "In7Cl9", "space_group": "Pa-3", "share_of_atoms": 0.593, "formation_energy_eV_per_atom": -1.137, "structure_is_from": "the Materials Project"}, {"formula": "Tl3InCl6", "space_group": "P4_2/m", "share_of_atoms": 0.278, "formation_energy_eV_per_atom": -1.358, "structure_is_by_analogy": true}, {"formula": "In", "share_of_atoms": 0.13}], "energy_above_that_mixture_meV_per_atom": 81}, "structure": {"cell": {"a": 7.738, "b": 11.651, "c": 8.161, "beta": 101.4}, "sites": [["Tl", "2a", 0, 0, 0], ["In", "2d", 0, 0.5, 0.5], ["In", "4g", 0, 0.3078, 0], ["In", "4h", 0, 0.1474, 0.5], ["Cl", "4i", 0.3142, 0, 0.8229], ["Cl", "8j", 0.2183, 0.318, 0.713]], "relaxed_in": "r²SCAN+rVV10", "before_relaxation": {"source": "a calculated one from the Alexandria database", "space_group": "C2/m", "cell": {"a": 7.898, "b": 13.699, "c": 7.92, "beta": 109.52}, "sites": [["Tl", "2a", 0, 0, 0], ["In", "2d", 0, 0.5, 0.5], ["In", "4g", 0, 0.3334, 0], ["In", "4h", 0, 0.1664, 0.5], ["Cl", "4i", 0.2536, 0, 0.7518], ["Cl", "8j", 0.2478, 0.3322, 0.7479]]}}, "notes_on_the_results": {"notes": ["The crystal's relaxation moved far from the starting structure.", "Through its 6 Cl, Tl shares edges with 8 In, and corners with 10 In. Through its 6 Cl, In1 shares edges with 2 Tl and 6 In, and corners with 2 Tl and 8 In (In–Cl–In 88 to 163°). Through its 6 Cl, In2 shares edges with 3 Tl and 7 In, and corners with 6 In (In–Cl–In 110 to 166°). Through its 4 Cl, In3 shares edges with 5 In, and corners with 4 Tl and 6 In (In–Cl–In 88 to 166°).", "No moments survive from a start with parallel spins.", "The band gap is indirect, from the zone-boundary point k = (0.5, 0.5, −0.5) to the zone-boundary point k = (0, 1, 0). The least direct gap lies at the zone-boundary point k = (0.5, 0.5, −0.5). Here k is in the reciprocal axes of the conventional cell."], "on_the_method": {"known_error": "On compounds with a large volume per atom in our tests, it missed measured formation enthalpies by 0.06 eV per atom and volumes by 1.7% on average. Its competing phases and elements may have used any of our builds. Put on one zero, their energies agreed within 0.13 meV per atom in nine of ten, but about one magnetic run in fifty ended in another state."}}, "run_times": {"relaxation_and_ground_state": ["The learned potential PET-MAD, first guess at the structure, which DFT may not use (12 atoms): 8 s on 4 vCPUs (AMD EPYC).", "Our DFT code, r²SCAN+rVV10 single point, 2 runs (12 atoms): 6 s (18 k-points) and 13 s (3×3×3 k-mesh, spin-polarised) on 4 vCPUs (Intel Xeon).", "Our DFT code, r²SCAN+rVV10 relaxation, 3 runs (12 atoms): from 8 s (24 k-points, 7 steps) to 26 s (3×3×3 k-mesh, 14 steps) on 16 vCPUs (Intel Xeon), summing to 43 s.", "Our DFT code, r²SCAN+rVV10 single point with band energies, 2 runs (12 atoms, 24 k-points): 4 s (bands at 36 k-points) and 8 s (bands at 76 k-points) on 16 vCPUs (Intel Xeon).", "Our DFT code, r²SCAN+rVV10+SOC single point with band energies (12 atoms, 18 k-points, bands at 9 k-points): 6 s on 16 vCPUs (Intel Xeon).", "Together these used 18 vCPU-minutes."]}}